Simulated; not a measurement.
{"formula": "CuCdGaS3", "space_group": "Cm", "property": "lattice thermal conductivity", "of": {"temperature_K": 300}, "method": {"name": "the phonons' Boltzmann equation with three-phonon, four-phonon and isotope scattering, and wave-like tunnelling between branches, on forces from r²SCAN", "program": "The DFT code, phono3py 4.13 and FourPhonon 1.3, with our own scripts for the force constants", "known_error": "In our test of r²SCAN near 300 K on 44 crystals that are bonded in three dimensions, it lay typically 13% above single crystals' measured values and 50% above polycrystals', and one in ten was off by a factor of 2."}, "notes": ["The crystal is taken as perfectly ordered, and any mixing of its elements on one kind of site, as in a solid solution, would usually lower the conductivity, and greatly if their masses differ widely.", "The conductivity is a mean over directions, for the perfect lattice as it is at 0 K, whether or not that survives to this temperature.", "The force constants were fitted to the forces in 244 randomly displaced supercells, with Born charges found by perturbation theory with r²SCAN.", "The strongest bonds set the cubic forces' share, which says little of a loosely held atom.", "The carriers' medians are weighted by the heat that each mode carries, and that of the free path needn't be the product of the other two. These medians follow whichever modes still carry the heat, so more scattering can raise them.", "Branches are counted from the lowest at each wavevector.", "The phonons' mesh has 2,210 wavevectors, and a listed mode's share of the heat is that of all its equivalent wavevectors together. The modes nearest Γ also stand for the longer waves that the mesh misses, so their shares, and those of the lowest frequencies, depend on the mesh. The four-phonon rates are sampled at random, so the lifetime and share of a mode that is scattered mostly that way can be far off.", "Tunnelling between branches is in the conductivity, and is left out of the shares of the heat and of the medians.", "The grains' walls are taken to scatter every phonon. The values by axis within one grain have the bulk crystal's tunnelling.", "An element's sites are numbered in the order in which the structure lists them.", "Wavevectors q are in the reciprocal axes of the conventional cell.", "The remaining notes are on the crystal's structure and ground state.", "r²SCAN puts Cu's and Ag's filled d levels too high, so such a compound's gap is typically 0.6 to 1.1 eV too narrow, and can close."], "values": {"conductivity_W_per_m_K": 6.2, "conductivity_by_axis_W_per_m_K": {"a": 5.7, "b": 7.2, "c": 5.5}, "principal_conductivities_W_per_m_K": [5.4, 6.1, 7.2], "isotopically_pure_conductivity_W_per_m_K": 6.3, "conductivity_in_100_nm_grains_W_per_m_K": 2.9, "conductivity_by_axis_within_one_100_nm_grain_W_per_m_K": {"a": 2.4, "b": 3.9, "c": 2.3}, "frequency_below_which_heat_is_carried_in_100_nm_grains_cm-1": {"50%": 48, "90%": 111}, "percent_of_heat_by_the_lowest_three_branches_in_100_nm_grains": 78, "lattice_thermal_diffusivity_mm2_per_s": 3.4, "isochoric_heat_capacity_MJ_per_m3_K": 1.83, "heat_carriers": {"median_free_path_nm": 120, "median_speed_km_per_s": 2.4, "median_lifetime_ps": 46, "percent_of_heat_capacity_that_carries_half_the_heat": 0.49}, "frequency_below_which_heat_is_carried_cm-1": {"50%": 35, "90%": 67}, "percent_of_heat_by_frequency_cm-1": {"0 to 20": 20, "20 to 40": 40, "40 to 60": 27, "60 to 80": 5, "80 to 100": 2, "100 to 120": 2, "over 120": 4}, "percent_of_heat_by_branch": {"1": 33, "2": 34, "3": 21, "4": 3, "5": 1, "6": 1, "7 to 18": 6}, "modes_that_carry_the_most_heat": [{"branch": 2, "at": "q = (0, 0, 1/13)", "equivalent_wavevectors": 2, "frequency_cm-1": 14, "speed_km_per_s": 2.7, "lifetime_ps": 390, "percent_of_heat": 2.4}, {"branch": 3, "at": "q = (1/5, 0, 0)", "equivalent_wavevectors": 2, "frequency_cm-1": 29, "speed_km_per_s": 4.8, "lifetime_ps": 100, "percent_of_heat": 2.2}, {"branch": 3, "at": "q = (0, 1/17, 1/13)", "equivalent_wavevectors": 4, "frequency_cm-1": 37, "speed_km_per_s": 4.9, "lifetime_ps": 58, "percent_of_heat": 2.1}, {"branch": 3, "at": "q = (0, 0, 1/13)", "equivalent_wavevectors": 2, "frequency_cm-1": 25, "speed_km_per_s": 5.0, "lifetime_ps": 91, "percent_of_heat": 2.0}, {"branch": 3, "at": "q = (0, 1/17, 0)", "equivalent_wavevectors": 2, "frequency_cm-1": 25, "speed_km_per_s": 4.8, "lifetime_ps": 88, "percent_of_heat": 1.9}, {"branch": 2, "at": "q = (0, 1/17, 0)", "equivalent_wavevectors": 2, "frequency_cm-1": 16, "speed_km_per_s": 3.1, "lifetime_ps": 210, "percent_of_heat": 1.8}, {"branch": 1, "at": "q = (1/5, 1/17, 0)", "equivalent_wavevectors": 4, "frequency_cm-1": 20, "speed_km_per_s": 2.6, "lifetime_ps": 170, "percent_of_heat": 1.8}, {"branch": 3, "at": "q = (1/5, 1/17, 0)", "equivalent_wavevectors": 4, "frequency_cm-1": 34, "speed_km_per_s": 4.3, "lifetime_ps": 62, "percent_of_heat": 1.8}], "heat_capacity_weighted_anharmonic_linewidth_percent_of_frequency": 2.4, "cubic_forces_at_classical_thermal_displacements_percent_of_harmonic": 21, "four_phonon_percent_of_heat_carrying_phonons_scattering": 18, "tunnelling_percent_of_conductivity": 2}, "structure": {"cell": {"a": 12.859, "b": 3.847, "c": 5.548, "beta": 115.39}, "sites": [["Cu", "2a", 0, 0, 0], ["Cd", "2a", 0.3315, 0, 0.3166], ["Ga", "2a", 0.6579, 0, 0.6318], ["S", "2a", 0.1497, 0, 0.87], ["S", "2a", 0.5075, 0, 0.2279], ["S", "2a", 0.8307, 0, 0.6121]], "relaxed_in": "r²SCAN", "starting_structure": "a calculated one, made by putting other elements into a structure from the Materials Project or the Crystallography Open Database and relaxing it with the learned potential PET-OMat"}, "ground_state": {"method": "r²SCAN", "program": "dft", "energy_above_hull_meV_per_atom": 28, "magnetic_order": "none"}, "notes_on_the_results": {"notes": ["The direction of the lowest principal value lies 23° from c.", "The conductivity would be 25% higher without four-phonon scattering, and 1% lower in the relaxation-time approximation.", "Our own correction for the longest sound waves, which phono3py's mesh samples poorly, gives 14% of the conductivity.", "Tunnelling isn't calculated again for the mean values without four-phonon scattering, with one isotope of each element and in grains, but is held at 0.10 W/(m K).", "By the fitted force constants, the lowest optical mode at Γ is 58 cm⁻¹, moving the atoms mostly along b, with 46% of its kinetic energy on Cd, 34% on Cu and 17% on S (11% on S2); and the lowest mode of the waves that double the cell, at the zone-boundary point q = (1, 0, 0), is 39 cm⁻¹, moving the atoms mostly along b, with 55% of its kinetic energy on Cd, 21% on S (10% on S3) and 15% on Ga. Under 40 cm⁻¹ the fit can be off by tens of cm⁻¹, and can hide a weak instability.", "A separate calculation of its harmonic spectrum, by frozen waves, found no imaginary mode at its own wavevectors."]}, "run_times": {"this_property": ["Drawing of randomly displaced supercells: 1 s on 4 vCPUs (AMD EPYC).", "r²SCAN single point, 240 runs: from 8 s (18 atoms, 15 k-points) to 41 s (30 atoms, 15 k-points) on 4 vCPUs (AMD EPYC), summing to 80 min.", "r²SCAN single point, 8 runs: from 11 s (18 atoms, 48 k-points) to 25 s (30 atoms, 36 k-points) on 16 vCPUs (AMD EPYC), summing to 2.1 min.", "r²SCAN DFPT permittivity and Born charges with their ground state (6 atoms, 320 k-points, further k-points of its own for the field's response): 56 s on 16 vCPUs (AMD EPYC).", "phono3py and FourPhonon, phonon Boltzmann transport with three-phonon scattering and randomly sampled four-phonon processes, after a fit of force constants to given forces (6 atoms, 2,210 three-phonon q-points): 5.9 min on 16 vCPUs (Intel Xeon).", "Together these used 7.7 vCPU-hours."]}}